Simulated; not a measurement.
{"property": "capture of carriers at a defect's level", "host": "monoclinic HfO₂", "formula": "HfO2", "space_group": "P2_1/c", "defect": "Mg on a site of Hf next to Ta on a site of Hf", "symbol": "Mg_Hf–Ta_Hf", "level": "(-1/-2)", "series": ["Capture at the levels of Mg_Hf–Ta_Hf in monoclinic HfO₂", "Capture at the (-1/-2) level of Mg_Hf in monoclinic HfO₂, alone and with a neighbouring defect", "Capture at the (-1/-2) level of Ta_Hf in monoclinic HfO₂, alone and with a neighbouring defect"], "method": "Every value is calculated by DFT, and not measured, in our plane-wave PAW DFT code. Each is under its method's name: the screened hybrid HSE06; DD-r²SCAN, which is r²SCAN with a share of 1/ε∞ = 0.22 of unscreened exact exchange; the middle-range hybrid HISS; or plain r²SCAN, whose gap is too narrow. The cell has 144 sites, on r²SCAN's lattice, with one mean-value k-point and smooth cutoffs centred on 510 eV (HSE06 and HISS) and 540 eV (DD-r²SCAN and r²SCAN). Each charge's start came from a search of many sites, shapes and spins in r²SCAN and HSE06, on an earlier build. HSE06 relaxed those starts. To find two states that a downhill path joins, one charge's structure is then given the other charge and relaxed. Each method relaxed both states at those spins, and followed each along the line through the minima, with closed shells kept unpolarised. Lower electronic states were searched for at both minima's structures, and not at the other points. The points take a looser SCF tolerance than the default, which moved a test's energy by under 0.2 meV. Where the carrier leaves its orbital on the defect, the difference of the two curves is extended as a straight line. Levels have Kumagai and Oba's correction (Phys. Rev. B 89, 195205), and count from that method's own band edges. The ions beyond the cell are added, as a second vibration that a point charge displaces, to the relaxation energies, Huang–Rhys factors, light, barriers and cross-sections. Cross-sections follow Alkauskas, Yan and Van de Walle (Phys. Rev. B 90, 075202), on each method's anharmonic curves. All take HSE06's electron–phonon coupling with the bands within 26 meV of the edge, uncorrected for the cell's charge, and a point charge's Sommerfeld factor at HSE06's harmonic mean mass. That analysis is by our own code. There is no spin–orbit coupling, dispersion term, vibrational entropy or narrowing of the gap by vibrations.", "lab_check": {"result": "This kind missed most of the marks that were set before it was compared with measurements. Only its levels passed. The figures are HSE06's, mostly for Si, Ge and GaN, and no gate oxide or silicon nitride was checked.", "levels": "Passed in HSE06 and DD-r²SCAN, and missed in the other two. 55 of 57 were found, and missed by 0.13 eV on average (10% of the gap), and by up to 0.67. DD-r²SCAN's missed by 0.13, HISS's by 0.18 and r²SCAN's by 0.28. Differences within a host missed by 0.14 eV, which is 90% of their mean size, though those over 0.2 eV had the right sign in 93% of pairs. The only three in oxides (Ga₂O₃ and ZnO) were all about 0.4 eV too shallow (34 to 71% of their depth). HSE06's gaps of GaN and AlN are 8% too narrow, and the other hybrids' 5 to 16% too wide. Oxides' gaps may be further off.", "relaxation_energies": "Missed. 20 were too large by 0.17 eV on average (53% of the measured mean), as an offset and not a factor, and the other hybrids' were larger still. In GaN about 0.07 eV of that comes from how the measured ones are defined. Changes within a host were good to 28%, and those over 0.1 eV had the right sign in 96% of pairs. Ten phonon energies were 37% too low, largely as they leave out the ions beyond the cell.", "light": "Missed. All 16 energies were too low, by 0.45 eV on average (17%; DD-r²SCAN's missed by 12% and HISS's by 11%) and by up to 1.3 in ZnO, though changes over 0.2 eV within a host all had the right sign. Ten widths in GaN were within 11% on average, but their order was unreliable.", "cross_sections": "Missed badly. 30 of 44 got a value. The 16 that release under three times their relaxation energy were off by a median factor of 10, and by up to 10⁵. The other 14 were off by a median factor of about 6,000, and by up to 10¹⁰ or more, nearly all too low, as were all 7 at attractive centres.", "barriers": "Missed. The cross-sections' own had a value for only 11, which missed by 0.02 eV on average, or as much as their size. Of the 16 classical barriers on the curves, 8 were under 0.1 eV, and the rest were 0.12 to 2.3 eV. So a high barrier or a small cross-section here doesn't show that the real capture is slow."}, "known_error": "A random sample, of 69 levels of 25 defects, was repeated in HSE06 in a cell about twice as large, at one k-point. In gaps over 2 eV the levels moved by 0.3% of the gap on average, the relaxation energies by 1.5% of their mean and the barriers by 5% of theirs. In narrower gaps those were 1.3%, 7% and 27%, the last mostly in a few cases. Cross-sections typically moved under twofold, but at worst by over 10⁵ (in Ge). By the later, fuller set of those repeats, about one in nine distances between the minima, and one in seven Huang–Rhys factors, moved by 10% or more. Searching 26 crossings in all coordinates changed their barriers by about 20% of their mean, and lowered 5 by over 0.1 eV. In a small cell, VASP's HSE06 repeated 172 sums of the two relaxation energies to 0.3% of their mean in the wider gaps, and to 0.5% in the narrower. In one more it ended in another electronic state, and was 55% higher. A barrier that rests on an extended curve is rough. Searching 61 defects again, with three times the random moves, found a lower state at 7 of their 183 stable charges (4%).", "definitions": "Q is the mass-weighted distance along the straight line from the higher charge's minimum (x = 0) to the lower's (x = 1). A charge's relaxation energy is its energy at the other's structure above its own minimum. Its phonon energy is from the cell's curvature along Q about that minimum, and its Huang–Rhys factor counts the phonons in its relaxation. A barrier on the curves is the least classical energy at which the two states meet, with the carrier at its band's edge. Tunnelling or a crossing off the line can make a real activation energy far lower, and a repulsive centre's field adds to it. Marcus's is (released − λ)²/4λ, for the mean relaxation energy λ, where the two are within twofold. A capture is inverted if it releases more than the final charge's relaxation energy. Light's energies are vertical ones, between the level and that band's edge. They're given where they lie in the gap and both charges keep the carrier on the defect, and don't show that it glows. A width is at half height, for a Gaussian. It takes one vibration along the line for all those in the cell, and so is narrower than they would give wherever soft and stiff ones both take part. A cross-section is for direct capture by many phonons alone, into one final structure, and is the coefficient over √(3kT/m), with the density-of-states mass. It leaves out capture through excited or hydrogen-like states, other vibrations, Auger capture and light, so a real one can be far larger. The carrier is taken to be in its band, though many oxides trap holes by themselves. A host's atom between the sites, with an empty site beside it, has sometimes just swung aside by about 1 Å, with its bonds whole. A small v is a vacancy.", "notes_with_values_in_HSE06_unless_they_name_another_method": ["In this host HSE06 traps a hole with no defect, about 0.11 eV from its band's edge. So a defect binds one only by as much as its level is deeper than that."], "band_gap_eV": {"HSE06": 5.72, "DD-r²SCAN": 6.58, "HISS": 6.58, "r²SCAN": 4.59}, "level_above_valence_band_eV": {"HSE06": 5.06, "DD-r²SCAN": 5.46, "HISS": 5.6, "r²SCAN": 4.32}, "distance_between_the_minima_u½Å": {"HSE06": 1.54, "DD-r²SCAN": 1.52, "HISS": 1.46, "r²SCAN": 1.51}, "longest_move_of_an_atom_Å": {"HSE06": 0.12, "DD-r²SCAN": 0.12, "HISS": 0.11, "r²SCAN": 0.12}, "part_of_each_relaxation_energy_from_ions_beyond_the_cell_eV": 0.28, "states": [{"charge": -1, "net_spin_μB": 0, "structure_in_HSE06": "One Ta lies on a 7-fold site of Hf, with 7 O at 1.89 to 2.24 Å. One Mg lies on a 7-fold site of Hf, with 7 O at 2.04 to 2.46 Å. Those two atoms are 3.18 Å apart.", "relaxation_energy_eV": {"HSE06": 0.9, "DD-r²SCAN": 0.95, "HISS": 0.99, "r²SCAN": 0.8}, "phonon_energy_meV": {"HSE06": 48, "DD-r²SCAN": 50, "HISS": 54, "r²SCAN": 45}, "Huang_Rhys_factor": {"HSE06": 16.0, "DD-r²SCAN": 17.0, "HISS": 17.0, "r²SCAN": 15.0}}, {"charge": -2, "net_spin_μB": 1, "structure_in_HSE06": "One Ta lies on a 7-fold site of Hf, with 7 O at 1.99 to 2.25 Å. One Mg lies on a 7-fold site of Hf, with 7 O at 2.03 to 2.53 Å. Those two atoms are 3.15 Å apart.", "relaxation_is_a_rough_one_from_an_extended_curve_in": "r²SCAN", "relaxation_energy_eV": {"HSE06": 0.83, "DD-r²SCAN": 0.9, "HISS": 0.94, "r²SCAN": 0.69}, "phonon_energy_meV": {"HSE06": 45, "DD-r²SCAN": 48, "HISS": 51, "r²SCAN": 41}, "Huang_Rhys_factor": {"HSE06": 16.0, "DD-r²SCAN": 16.0, "HISS": 16.0, "r²SCAN": 13.0}}], "electron_capture": {"reaction": "Mg_Hf–Ta_Hf(-1) + e⁻ → Mg_Hf–Ta_Hf(-2)", "centre": "repulsive", "energy_released_eV": {"HSE06": 0.66, "DD-r²SCAN": 1.12, "HISS": 0.98, "r²SCAN": 0.27}, "barrier_rests_on_an_extended_curve_in": "DD-r²SCAN", "barrier_on_the_curves_eV": {"HSE06": 0.01, "DD-r²SCAN": 0.02, "HISS": 0.0, "r²SCAN": 0.07}, "Marcus's_barrier_eV": {"HSE06": 0.01, "DD-r²SCAN": 0.01, "HISS": 0.0, "r²SCAN": 0.08}, "emitted_light_eV": {"DD-r²SCAN": 0.22}, "absorbed_light_that_frees_the_carrier_eV": {"HSE06": 1.56, "DD-r²SCAN": 2.07, "HISS": 1.97, "r²SCAN": 1.07}, "doubts_on_the_cross_section": "The coupling along the line is very weak, as it is where symmetry forbids it, so other vibrations, or a band just past the edge, may carry the capture.", "direct_multiphonon_cross_section_at_300_K_cm²": {"HSE06": 2.6e-19, "DD-r²SCAN": 2.7e-19, "HISS": 3.2e-19, "r²SCAN": 2.9e-20}, "its_range_among_the_hybrids_in_decades": 0.1, "in_HSE06": {"coupling_eV_per_u½Å": 0.0025, "coupling_taken_at": "Mg_Hf–Ta_Hf(-2)", "Sommerfeld_factor_at_300_K": 0.009, "coefficient_at_300_K_cm³_per_s": 2.4e-12, "cross_section_cm²": {"150 K": 7.1e-20, "450 K": 4.3e-19}, "its_activation_energy_near_300_K_eV": 0.04}}, "hole_capture": {"reaction": "Mg_Hf–Ta_Hf(-2) + h⁺ → Mg_Hf–Ta_Hf(-1)", "centre": "attractive", "energy_released_eV": {"HSE06": 5.06, "DD-r²SCAN": 5.46, "HISS": 5.6, "r²SCAN": 4.32}, "barrier_on_the_curves_eV": {"HSE06": "over 2.5", "DD-r²SCAN": "over 2.5", "HISS": "over 2.5", "r²SCAN": "over 2.5"}, "Marcus's_barrier_eV": {"HSE06": "over 2.5", "DD-r²SCAN": "over 2.5", "HISS": "over 2.5", "r²SCAN": "over 2.5"}, "emitted_light_eV": {"HSE06": 4.16, "DD-r²SCAN": 4.51, "HISS": 4.61, "r²SCAN": 3.51}, "its_width_at_0_K_eV": {"HSE06": 0.54, "DD-r²SCAN": 0.56, "HISS": 0.58, "r²SCAN": 0.51}, "absorbed_light_that_frees_the_carrier_eV": {"DD-r²SCAN": 6.36, "HISS": 6.54}, "doubts_on_the_cross_section": "In HSE06 the capture releases over three times its relaxation energy, where one vibration gives far too little, and other routes usually take over. An attractive centre often captures much faster through its hydrogen-like states.", "direct_multiphonon_cross_section_at_300_K_cm²": {"HSE06": "under 1e-24", "DD-r²SCAN": "under 1e-24", "HISS": "under 1e-24", "r²SCAN": "under 1e-24"}, "in_HSE06": {"coupling_eV_per_u½Å": 0.014, "coupling_taken_at": "Mg_Hf–Ta_Hf(-1)", "Sommerfeld_factor_at_300_K": 30.0}}, "agreement_between_methods": {"the_level_lies": {"in the gap's upper half": "HSE06, DD-r²SCAN, HISS and r²SCAN"}, "the_lower_barrier_on_the_curves_is": {"the electron's": "HSE06, DD-r²SCAN, HISS and r²SCAN"}, "the_electron's_capture_is": {"not inverted": "HSE06 and r²SCAN", "inverted": "DD-r²SCAN and HISS"}, "the_hole's_capture_is": {"inverted": "HSE06, DD-r²SCAN, HISS and r²SCAN"}, "range_of_λ_among_the_hybrids_as_percent_of_its_mean": 11}, "atoms_in_HSE06": {"orbital_that_takes_the_carrier": "By Löwdin's projections at x = 0.5 and one k-point, which can make like atoms differ, it has 66% on Ta1 (mostly d), and 2% on the half of the atoms that is furthest from the defect.", "bonds_and_near_distances_that_change_most_Å_from_-1_to_-2": ["O1–Ta1 1.886 → 1.992", "O1–Mg1 2.243 → 2.147", "Hf1–O1 2.066 → 1.975", "O5–Hf2 2.300 → 2.225", "O2–Ta1 1.947 → 2.022", "O12–Mg1 2.461 → 2.534"], "columns": "atom | place at x = 0, in Å from the defect's middle | move to x = 1, in Å | moments at x = 0 and 1, in μB | Bader charges likewise", "nearest_atoms": ["Ta1 | -1.17 -0.20 -1.06 | -0.04 -0.01 0.02 | 0.00 0.69 | 3.09 2.68", "Mg1 | 1.17 0.20 1.06 | -0.03 0.00 -0.06 | 0.00 0.00 | 1.77 1.77", "O1 | 0.36 0.89 -0.92 | 0.06 0.02 0.02 | 0.00 0.03 | -1.31 -1.36", "O2 | -0.08 -1.64 -1.78 | 0.03 -0.02 -0.05 | 0.00 0.03 | -1.32 -1.35", "O3 | -0.56 -0.82 0.71 | -0.03 0.01 0.03 | 0.00 0.01 | -1.35 -1.36", "O4 | 0.08 1.77 1.81 | 0.00 0.00 0.01 | 0.00 0.00 | -1.39 -1.39", "O5 | -1.88 1.24 -2.45 | 0.02 0.05 -0.05 | 0.00 0.02 | -1.39 -1.41", "O6 | -2.80 -1.26 -0.16 | -0.09 -0.04 0.07 | 0.00 0.03 | -1.40 -1.41", "O7 | 1.89 -1.22 2.53 | 0.00 0.00 0.00 | 0.00 0.00 | -1.43 -1.43", "O8 | 2.76 1.37 0.07 | 0.05 0.00 0.01 | 0.00 0.00 | -1.44 -1.44", "O9 | -2.30 1.33 0.10 | -0.02 0.03 0.02 | 0.00 0.02 | -1.40 -1.41", "O10 | -2.33 -1.20 -2.69 | -0.02 -0.01 -0.01 | 0.00 0.01 | -1.39 -1.40", "O11 | 2.33 -1.34 -0.13 | 0.01 0.00 0.00 | 0.00 0.00 | -1.42 -1.42", "O12 | 2.45 1.37 2.81 | 0.01 0.01 0.01 | 0.00 0.00 | -1.41 -1.41", "Hf1 | 1.65 2.39 -1.51 | -0.03 -0.03 0.01 | 0.00 0.03 | 2.77 2.74", "Hf2 | -0.79 2.84 -3.69 | -0.01 0.00 0.00 | 0.00 0.01 | 2.76 2.76"]}, "curves_in_HSE06": {"columns": "x | Q in u½Å | the cell's energy in eV above its own minimum, of Mg_Hf–Ta_Hf(-1) | of Mg_Hf–Ta_Hf(-2). Brackets mark a point that the curve leaves out, as one charge's electrons are changing their state there or before it, and a dash one that wasn't obtained.", "points": ["-1.91 | -2.94 | 2.616 | –", "-1.43 | -2.19 | 1.413 | –", "-0.95 | -1.46 | 0.610 | –", "-0.47 | -0.72 | 0.145 | (1.062)", "0.00 | 0.00 | 0.000 | 0.549", "0.25 | 0.38 | 0.040 | 0.316", "0.50 | 0.77 | 0.157 | 0.142", "0.75 | 1.15 | 0.351 | 0.036", "1.00 | 1.54 | 0.618 | 0.000", "1.49 | 2.30 | 1.360 | 0.143", "2.01 | 3.09 | 2.435 | 0.602", "2.54 | 3.90 | 3.841 | 1.402", "3.09 | 4.75 | 5.646 | 2.604"]}, "host_crystal": {"primitive_cell_Å": ["5.1136 0.0000 -0.0068", "0.0000 5.1816 0.0000", "-0.8647 0.0000 5.2237"], "supercell_matrix": [[-1, 2, -1], [1, 2, 1], [2, -1, -1]], "nearest_image_Å": 12.4, "means_over_directions_in_r²SCAN": {"optical_permittivity": 4.55, "static_permittivity": 17.6, "mean_longitudinal_optical_phonon_meV": 83}, "masses_of_one_band_and_valley_in_HSE06": {"electron": {"density_of_states": 1.6, "harmonic_mean": 1.3}, "hole": {"density_of_states": 3.1, "harmonic_mean": 2.7}}}, "run_times": ["HSE06 relaxation and search for lower electronic states in our DFT code, 3 runs (144 atoms): 29 to 47 s each on one H100.", "HSE06 in our DFT code: both charges' relaxations, the points of both curves, and the searches for lower electronic states (144 atoms): 272 s on one H100.", "HSE06 relaxation of the perfect supercell, and band edges in the primitive cell, in our DFT code (144 atoms): 19 s on one H200.", "HSE06 electron–phonon couplings with the band edges in our DFT code (144 atoms): 172 s on one H100.", "DD-r²SCAN in our DFT code: both charges' relaxations, the points of both curves, and the searches for lower electronic states (144 atoms): 340 s on one H100.", "DD-r²SCAN relaxation of the perfect supercell, and band edges in the primitive cell, in our DFT code (144 atoms): 17 s on one H200.", "HISS in our DFT code: both charges' relaxations, the points of both curves, and the searches for lower electronic states (144 atoms): 374 s on one H100.", "HISS relaxation of the perfect supercell, and band edges in the primitive cell, in our DFT code (144 atoms): 49 s on one H200.", "r²SCAN in our DFT code: both charges' relaxations, the points of both curves, and the searches for lower electronic states (144 atoms): 1,071 s on 32 vCPUs (Intel Xeon 6975P-C).", "r²SCAN relaxation of the perfect supercell, and band edges in the primitive cell, in our DFT code (144 atoms): 20 s on 32 vCPUs (AMD EPYC)."]}